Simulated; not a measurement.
{"formula": "C5H12ClNO", "space_group": "P2_1/c", "property": "spin–orbit splittings at the band edges", "method": {"name": "r²SCAN with spin–orbit coupling", "program": "dft", "known_error": "In our tests on 11 semiconductors with no atom heavier than tellurium, r²SCAN's split-off energies were typically 5% under the measured ones (in Carrier and Wei, arXiv:cond-mat/0403409), while its gaps are usually too narrow, and its spin splittings have had only one test against measurement (Sakano et al., arXiv:1205.3005)."}, "notes": ["The bands, and so the gap, were made self-consistent with spin–orbit coupling, with no atom moved.", "The crystal has an inversion, which with time reversal keeps every level twofold, so no band's spins are split.", "Coordinates of k are in the reciprocal axes of the conventional cell.", "The remaining notes are on the crystal's structure and ground state.", "In a crystal of molecules, the gap in r²SCAN+rVV10 was typically 35 to 45% narrower than by G₀W₀ in our tests."], "values": {"r²SCAN_gap_without_the_coupling_eV": 6.43, "r²SCAN_gap_with_the_coupling_eV": 6.42, "valence_top_at": "zone-boundary point k = (0.5, 0.5, −0.5)", "conduction_bottom_at": "zone-boundary point k = (0.5, 0, 0)", "valence_spin_splitting_meV": 0, "valence_spin_splitting_coefficient_α_eV_Å": 0, "conduction_spin_splitting_meV": 0, "conduction_spin_splitting_coefficient_α_eV_Å": 0}, "structure": {"cell": {"a": 9.884, "b": 8.677, "c": 7.524, "beta": 96.67}, "sites": [["C", "4e", 0.0586, 0.0488, 0.2771], ["C", "4e", 0.1444, 0.6009, 0.7905], ["C", "4e", 0.1488, 0.168, 0.3836], ["C", "4e", 0.29, 0.1249, 0.337], ["C", "4e", 0.2903, 0.5494, 0.8582], ["H", "4e", 0.0408, 0.5348, 0.1756], ["H", "4e", 0.0394, 0.085, 0.1372], ["H", "4e", 0.108, 0.6841, 0.8827], ["H", "4e", 0.1226, 0.2126, 0.8499], ["H", "4e", 0.1416, 0.6585, 0.661], ["H", "4e", 0.1473, 0.1524, 0.528], ["H", "4e", 0.2964, 0.1539, 0.1959], ["H", "4e", 0.3165, 0.5764, 0.9999], ["H", "4e", 0.3783, 0.5984, 0.625], ["H", "4e", 0.3883, 0.7438, 0.7764], ["H", "4e", 0.391, 0.1973, 0.9338], ["H", "4e", 0.4911, 0.5925, 0.8096], ["O", "4e", 0.402, 0.1908, 0.4459], ["N", "4e", 0.3942, 0.6253, 0.7605], ["Cl", "4e", 0.3253, 0.5332, 0.3536]], "relaxed_in": "r²SCAN+rVV10", "starting_structure": "a measured one from the Crystallography Open Database"}, "ground_state": {"method": "r²SCAN+rVV10", "program": "dft", "energy_above_hull_meV_per_atom": 95, "magnetic_order": "none"}, "notes_on_the_results": {"notes": ["Without the coupling, the conduction edge at the zone-boundary point k = (0.5, 0, 0) has three levels within 282 meV. With it, the second pair of levels there lies 182 meV higher than the first, and the third 282 meV higher. The closest fit to one threefold level has a split-off energy of under 1 meV. That doesn't count as a value, since unrelated levels can fit so small an energy by chance.", "Without the coupling, the valence edge isn't a threefold level that lies clear of the other bands, so it gets no split-off energy."]}, "run_times": {"this_property": ["r²SCAN single point, 2 runs (80 atoms): 7 s (3×3×3 k-mesh) and 26 s (60 k-points) on 16 vCPUs.", "r²SCAN single point with band energies, 2 runs (80 atoms, 3×3×3 k-mesh): 38 s (bands at 36 k-points) and 74 s (bands at 69 k-points) on 16 vCPUs (Intel Xeon).", "r²SCAN+SOC single point with band energies (80 atoms, 3×3×3 k-mesh, with a search for the band edges over many further k-points): 18 s on 16 vCPUs (AMD EPYC).", "Together these used 43 vCPU-minutes."]}}